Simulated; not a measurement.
{"material": "amorphous Ba₀.₉Hf₀.₁O₁.₁ on InAlAs₂", "family": "amorphous insulators on silicon, germanium and other cubic channels", "design": {"channel": "InAlAs2", "host": "Ba", "guest": "Hf", "share": 0.1, "nitrogen": 0}, "what": "band alignment of amorphous Ba₀.₉Hf₀.₁O₁.₁ and InAlAs₂(001), as the mean of 10 stacks", "method": "A stack is periodic, with two abrupt interfaces on InAlAs₂(001), and has no native oxide, interlayer or hydrogen. No fixed charge is added. Both of the channel's faces end in Al and In. The insulator has just enough extra anions to take the electrons of the faces' cut bonds. The channel is an unstrained, ordered cell of eight atoms, and not a random alloy. The insulator was melted and quenched between the faces by the learned potential PET-MAD, with every mass set to 25 u, under restraints that keep the channel whole, its back bonds free of anions, the anions apart and the film unpolarised. Then r²SCAN relaxed it for up to about eight steps at one k-point, with the channel's inner planes held, and lined up the two sides by the potentials at their atoms. The insulator's edges are medians over 5 cells of the glass alone, which PET-MAD quenched and r²SCAN relaxed. They are from PBE0 with 1/ε∞ of exact exchange, in one snapshot of PET-MAD's zero-point and 300 K vibrations. The channel's edges are HSE06's at r²SCAN's lattice, with the valence edge raised as spin–orbit coupling raises r²SCAN's. The code is our DFT code, but for the channel's lattice and spin–orbit shift and the glass's ε∞, which are VASP's. VASP is version 6.6.1, in our patched build r9 for the channel, and our patched build r10 for the permittivity. Stacks and cells of the glass are tested by their structures, with limits of our own, and those that fail are left out of the means. A stack fails if no chain of bonds leads through its insulator, if it holds a molecule of N₂, or if it partly crystallised. A cell of the glass fails for either of the last two reasons, and also counts as partly crystallised if neighbouring cations' bond-order vectors q₆ overlap by over 0.5 on average. One with a bond between two anions is also run in r²SCAN on 2×2×2 k-points, and fails unless it has a gap of at least 0.5 eV there. Any that fail several tests are counted under only one. The method's own check against measurements was made without these tests. PET-MAD gives forces in two ways, as the gradient of its energy and by a quicker direct prediction, which needn't agree with it. The glass alone was quenched with the gradient. The stacks, and the glasses in the method's own check against measurements, were quenched with the direct forces. On average, the middles of the stacks' films are 91% as dense as the glass. The optical permittivity is from r²SCAN in VASP.", "check_against_measurements": {"summary": "This method failed its check, against internal photoemission from one group on 12 channels and photoemission from seven groups on silicon. Between channels, a change in the insulator's conduction edge over the channel's valence edge was 0.68 eV off (root mean square), where 0.5 was allowed and predicting no change gives 0.70. A change of insulator was 0.69 eV off for electrons, against 0.64, and 0.87 for holes, against 0.92. Without silica, both were about twice as far off as predicting no change. Against internal photoemission, the conduction edges of insulators other than silica lay 0.5 eV too low on silicon, on average, and 0.5 eV too high on germanium. Barriers for holes were 0.7 eV too high on average, and Al₂O₃'s and HfO₂'s on silicon 0.9 to 2.3 eV too high. Nine of the alloy channels weren't compared, SiGe among them. The channel's gap, which the barrier for electrons subtracts, is unchecked, as are the density, the permittivity and the bonds.", "properties": {}}, "caveats": ["The potential feels no long-range field, and it sets where the ions near the interface end up, and so the interface's dipole. Melting eight pairs again in r²SCAN moved their mean barriers by up to 0.7 eV, and the standard errors leave that out.", "A stack has a gap if r²SCAN gives it over 0.3 eV at its one k-point. The others are averaged in, and the mean is unsound if they are the majority.", "By our own rule, a cell is partly crystallised if its cations' strongest Bragg peak is over half a perfect crystal's. Glassy ones have 0.15 to 0.4 of it, and some lie between.", "The hybrid's gaps of these glasses can miss those of real films by about 2 eV either way. Silica's is 9.9 eV against a measured 8.9 (Afanas'ev and Stesmans, 2000)."], "percent_of_stacks_with_a_gap": 100.0, "channel_gap_ev": 1.361, "values": {"electron_barrier_ev": 1.152, "hole_barrier_ev": 1.631, "insulator_gap_ev": 4.145, "density_g_cm3": 5.414, "optical_permittivity": 3.586}, "standard_errors_of_sampling": {"electron_barrier_ev": 0.14, "hole_barrier_ev": 0.109, "insulator_gap_ev": 0.065, "density_g_cm3": 0.082, "optical_permittivity": 0.036}, "standard_deviation_between_stacks_ev": 0.311, "with_the_glass_edges_from": {"r2scan": {"electron_barrier_ev": 0.608, "hole_barrier_ev": 0.614}, "hse06": {"electron_barrier_ev": 0.807, "hole_barrier_ev": 1.295}, "dielectric_dependent_pbe0_at_rest": {"electron_barrier_ev": 1.228, "hole_barrier_ev": 1.839}}, "tests_of_the_structures": {"stacks": {"calculated": 10, "passed": 10}, "cells_of_the_glass": {"calculated": 6, "passed": 5, "partly_crystallised": 1}}, "definitions": "The barrier for holes is the channel's valence edge less the insulator's, and that for electrons is the insulator's conduction edge less the channel's. By our own rule, the glass's valence edge passes over one filled level for every 20 anions, which in oxides usually puts it 0.2 to 0.7 eV under the highest, and with nitrogen can put it further. Its conduction edge passes over up to as many empty levels that are spread over fewer than ten atoms.", "run_times": ["r²SCAN and HSE06 on the channel's crystal in our DFT code (8 atoms): 322 s on 16 vCPUs (Intel Xeon).", "melt and quench of the insulator on the channel with PET-MAD, 10 runs (224 atoms): 438 to 1,034 s each on 16 vCPUs (AMD EPYC, Intel Xeon).", "r²SCAN relaxation of the stack in our DFT code, 10 runs (224 atoms): 404 to 676 s each on 16 vCPUs (AMD EPYC, Intel Xeon).", "melt, quench and vibrations of the glass with PET-MAD, on its energy's gradient, 6 runs (90 atoms): 2,021 to 2,104 s each on 4 vCPUs (AMD EPYC).", "r²SCAN relaxation of the glass in our DFT code, 6 runs (90 atoms): 388 to 1,434 s each on 16 vCPUs (Intel Xeon).", "levels of the glass in our DFT code, once with HSE06 and twice with dielectric-dependent PBE0, 6 runs (90 atoms): 337 to 1,194 s each on 16 vCPUs (AMD EPYC, Intel Xeon)."]}